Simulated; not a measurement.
{"formula": "W6Mn7", "space_group": "R-3m", "property": "electric field gradients and quadrupole couplings", "method": {"name": "r²SCAN", "program": "dft", "known_error": "In our tests on 74 crystals, none a known magnet or with a U, 83 quadrupole couplings lay typically 10% from the measured ones, but small ones can be far off, and in four salts with nearly degenerate d orbitals Fe's Mössbauer splittings were mostly 1.6 to 3 times too large."}, "notes": ["The gradients are for atoms at rest. Vzz is the tensor's principal value of largest size. A coupling is the size of eQVzz/h, for the isotope's tabulated quadrupole moment Q (Stone, IAEA, INDC(NDS)-0833, 2021). A site's number counts its element's sites in the structure's order.", "Spin–orbit coupling is left out, which can move the gradients at and beside W. In our tests it moved some heavy elements' by next to nothing, and Bi's in Bi₂Se₃ by over half.", "We haven't compared a gradient at W1, W2 and W3 with measurement, so the known error doesn't cover it.", "The remaining notes are on the crystal's structure and ground state.", "r²SCAN can give a metal moments that are too large, or that the real one lacks, and can choose the wrong order."], "caution": "Some of these results are doubtful; see the notes after them.", "values": {"sites": {"W1": {"Vzz_1e21_V_per_m2": 2.58, "asymmetry": 0.77}, "W2": {"Vzz_1e21_V_per_m2": 6.41, "asymmetry": 0.62}, "W3": {"Vzz_1e21_V_per_m2": -4.49, "asymmetry": 0.75}, "Mn1": {"Vzz_1e21_V_per_m2": -1.78, "asymmetry": 0.18, "Vzz_axis": "along c", "isotope": "55Mn", "quadrupole_coupling_size_MHz": 14.2, "highest_NQR_line_MHz": 4.22}, "Mn2": {"Vzz_1e21_V_per_m2": -1.36, "asymmetry": 0.75, "isotope": "55Mn", "quadrupole_coupling_size_MHz": 10.8, "highest_NQR_line_MHz": 2.98}}}, "structure": {"cell": {"a": 4.844, "c": 26.337}, "sites": [["W", "6c", 0, 0, 0.1635], ["W", "6c", 0, 0, 0.3518], ["W", "6c", 0, 0, 0.452], ["Mn", "3a", 0, 0, 0], ["Mn", "18h", 0.1616, 0.8384, 0.7426]], "relaxed_in": "r²SCAN", "starting_structure": "a guess, made by putting other elements into another crystal's structure, and relaxing or resizing it with learned potentials"}, "ground_state": {"method": "r²SCAN", "program": "dft", "energy_above_hull_meV_per_atom": 101, "magnetic_order": "antiferromagnetic"}, "notes_on_the_results": {"notes": ["By Löwdin's projections, Mn1's d orbitals hold 5.72 electrons, and dxy + dx²−y² − (dxz + dyz)/2 − dz² is −0.10, with z along the axis of Vzz; Mn2's d orbitals hold 5.79 electrons, and dxy + dx²−y² − (dxz + dyz)/2 − dz² is −0.03, with z along the axis of Vzz. These counts move charge from anions to cations, so they compare only between sites with like neighbours, and to about 0.03 electron. A positive imbalance makes Vzz more positive, but uneven p orbitals, which aren't counted, often outweigh it.", "At W1, W2 and W3, a coarser mesh of k-points may change the gradient by up to a quarter, or by 0.04 × 10²¹ V/m² where it is small.", "The gradients are those of the magnetic state, whose order, uneven filling of the orbitals or slight distortion can give a site a gradient or an asymmetry that the structure's symmetry forbids. Where it makes a site's atoms differ, the largest is given. Vzz runs from −1.36 to +0.89 at Mn2. An NQR line leaves out the hyperfine field of that order, which would split it.", "The remaining notes are on the crystal's structure and ground state.", "In its magnetic order, a distortion strains the crystal by up to 0.5% and shifts atoms by up to 0.05 Å, which is averaged out in the structure that is given."]}, "run_times": {"this_property": ["r²SCAN single point with electric field gradients, 2 runs (26 atoms, spin-polarised): 58 s (150 k-points) and 2.2 min (280 k-points) on 16 vCPUs.", "r²SCAN single point (26 atoms, 240 k-points, spin-polarised): 88 s on 16 vCPUs (AMD EPYC).", "Together these used 75 vCPU-minutes."]}}